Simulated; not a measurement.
{"formula": "FeCo4Ge", "space_group": "C2/m", "property": "magnetic moments under pressure", "method": {"name": "r²SCAN, from cells of slightly less and more volume with the shape and atoms relaxed, at 0 K", "program": "dft", "known_error": "In our tests of r²SCAN on three strongly magnetic metals, the net moment's fall with pressure was within 12% of the measured one in two of them, but three times too small in YFe₂, and in 29 crystals whose d ln m/d ln V was 1 or more, another meta-GGA found no magnetic order in half, and typically differed by a factor of two in the rest."}, "notes": ["The remaining notes are on the crystal's structure and ground state.", "r²SCAN puts the magnetic metals Cr, Fe and Co too low in energy beside many of their compounds, so one that has been made can seem unstable, most of all where that element is among its competing phases.", "r²SCAN can give a metal moments that are too large, or that the real one lacks, and can choose the wrong order."], "caution": "The crystal's structure or ground state is in some doubt; see the notes after the results.", "structure": {"cell": {"a": 8.923, "b": 2.91, "c": 5.577, "beta": 107.99}, "sites": [["Fe", "2a", 0, 0, 0], ["Co", "4i", 0.3319, 0, 0.1611], ["Co", "4i", 0.334, 0, 0.6694], ["Ge", "2c", 0, 0, 0.5]], "relaxed_in": "r²SCAN", "starting_structure": "a calculated one from the Alexandria database"}, "values": {"log_moment_slope_with_log_volume": 0.59, "hydrostatic_bulk_modulus_GPa": 183}, "ground_state": {"method": "r²SCAN", "program": "dft", "energy_above_hull_meV_per_atom": 89, "magnetic_order": "ferromagnetic"}, "notes_on_the_results": {"notes": ["With 2% less and more volume (steps of 0.02 in ln V), and the shape and atoms relaxed, in the same magnetic order, the pressure changes by +3.87 and −3.44 GPa, which is a bulk modulus of 183 GPa. Each 1% of volume changes a by 0.29%, b by 0.32% and c by 0.40%, and the angles too.", "The integral of the spin density's size, which is 1.81 μB per atom, changes by −1.16% when squeezed and by +1.19% when stretched, so d ln m/d ln V is 0.59. The net moment changes by −0.099 and +0.107 μB per formula unit.", "The remaining notes are on the crystal's structure and ground state.", "The crystal's relaxation moved far from the starting structure."]}, "run_times": {"this_property": ["r²SCAN relaxation in a fixed cell, 9 runs (6 atoms, 1,600 k-points, spin-polarised): from 23 s (1 step) to 49 s (3 steps) on 16 vCPUs (AMD EPYC), summing to 5.1 min."]}}